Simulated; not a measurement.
{"formula": "Ti2ZnSb3", "space_group": "P-4m2", "property": "Bader charges", "method": {"name": "r²SCAN, with Bader's analysis of the density", "program": "our DFT code", "known_error": "In our tests on over 100 crystals, our DFT code's and VASP's mean charges of an element differed by 0.01 e in the median, and by about 0.3 e at most, in perchlorates, where our DFT code's match a calculation with all the electrons."}, "notes": ["Sites are numbered by element in the order of the structure's list, and are given only where an element's atoms differ by 0.05 e or more.", "A Bader charge is not an oxidation state: in a salt it's usually smaller, and in an alloy it also counts how the atoms share the space.", "Our own script averages the atoms' charges, and gives any maximum of the density on a bond between two like atoms of a non-metal or metalloid to those atoms.", "Electrons between the atoms, as in an electride, count as an atom's unless the density has a maximum there.", "The values leave out spin–orbit coupling."], "caution": "The crystal's structure or ground state is in some doubt; see the notes after the results.", "values": {"mean_charges_e": {"Ti": 1.26, "Zn": -0.11, "Sb": -0.81}, "charges_of_unlike_sites_e": {"Sb1": -0.74, "Sb2": -0.84}, "mean_basin_volumes_Å3": {"Ti": 11.7, "Zn": 15.8, "Sb": 27.4}}, "structure": {"cell": {"a": 3.826, "c": 8.281}, "sites": [["Ti", "2g", 0, 0.5, 0.2637], ["Zn", "1a", 0, 0, 0], ["Sb", "1b", 0.5, 0.5, 0], ["Sb", "2g", 0, 0.5, 0.6248]], "relaxed_in": "r²SCAN", "starting_structure": "a calculated one, made by putting other elements into a structure from the Materials Project or the Crystallography Open Database and relaxing it with the learned potential PET-OMat"}, "ground_state": {"method": "r²SCAN", "program": "our DFT code", "energy_above_hull_meV_per_atom": 41, "magnetic_order": "antiferromagnetic", "kind_of_order_is_decided_in_this_method": false}, "notes_on_the_results": {"notes": ["The remaining notes are on the crystal's structure and ground state.", "The magnetic order is undecided, since the lowest states are too close to rank with confidence. DFT often gives a metal weak moments that the real one lacks, so this one's may not be real."]}, "run_times": {"this_property": ["Our DFT code, r²SCAN single point with Bader charges (12 atoms, 384 k-points, spin-polarised): 2.1 min on 16 vCPUs (AMD EPYC)."]}}